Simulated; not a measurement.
{"formula": "BN", "space_group": "P6_3mc", "property": "point defect", "of": {"defect": "interstitial Cu"}, "method": {"name": "r²SCAN supercell at one k-point, searched from several starting structures in PBEsol, corrected for its size, and set against HSE06's band edges", "program": "VASP 6.6.1, with our DFT code for the band edges and the permittivity, and pydefect 0.10.1 for the correction", "known_error": "Twenty-nine levels of Ti to Cu, nearly all in tetrahedral semiconductors, were 0.2 eV from measured ones on average, but both in gaps of over 3.5 eV were 0.8 too high; formation energies were 0.5 eV off for Schottky and Frenkel pairs, nearly all in halides, and a like calculation of neutral oxygen vacancies was 0.8 eV off."}, "notes": ["Charges from +3 to −3 were calculated, in a supercell of 128 atoms whose images lie 9.8 Å apart. There, at one mean-value k-point, away from Γ, VASP relaxed 17 defect structures with PBEsol, and then, with r²SCAN, the best at each charge that the defect held. A relaxation stops, often at its first step in the second functional, once it is predicted to gain under 4 meV more in the first or 8 meV in the second, and that gain is counted. One that runs out of steps may have up to 50 meV left. The size correction (after Kumagai and Oba) uses a static permittivity of 6.7 to 7.2 by axis.", "Where Cu has a partly filled d or f shell, its levels are less sure, since r²SCAN misplaces such a shell.", "The remaining notes are on the crystal's structure and ground state.", "The gap in r²SCAN is typically 20 to 30% too narrow, by our tests."], "caution": "Some of these results are doubtful; see the notes after them.", "structure": {"cell": {"a": 2.544, "c": 4.208}, "sites": [["B", "2b", "1/3", "2/3", 0], ["N", "2b", "1/3", "2/3", 0.3746]], "relaxed_in": "r²SCAN", "starting_structure": "a calculated one from the Materials Project"}, "values": {"host_band_gap_eV": 6.53, "stable_charges": null, "transition_levels": [{"charges": "+1/0", "above_valence_band_eV": 4.82, "below_conduction_band_eV": 1.72}, {"charges": "0/-1", "above_valence_band_eV": null, "below_conduction_band_eV": null}, {"charges": "-1/-2", "above_valence_band_eV": null, "below_conduction_band_eV": null}, {"charges": "-2/-3", "above_valence_band_eV": 5.98, "below_conduction_band_eV": 0.55}], "formation_energy_with_fermi_level_at_valence_band_top_eV": {"+2": 10.66, "+1": 10.47, "0": 15.29, "-1": null, "-2": 26.58, "-3": 32.56}, "formation_energy_with_fermi_level_in_mid_gap_eV": 13.74, "growth_for_these_energies": {"favours_the_defect": "most", "chemical_potentials_from_elements_at_0_K_eV": {"Cu": 0.0}, "in_equilibrium_with": ["elemental Cu"]}, "unpaired_electrons": {"+1": 0, "0": 1, "-1": 0, "-2": 1, "-3": 0}, "capture_of_a_carrier": {"charge_before": 0, "captures": "hole", "zero_phonon_line_eV": 4.81, "relaxation_energy_eV": 0.41, "mean_phonon_energy_meV": 131, "huang_rhys_factor": 3.1, "classical_barrier_to_nonradiative_capture_eV": 11.89, "emission_peak_if_radiative_eV": 4.41, "emission_width_at_300_K_eV": 0.55}}, "ground_state": {"method": "r²SCAN", "program": "our DFT code", "energy_above_hull_meV_per_atom": 78, "magnetic_order": "none"}, "notes_on_the_results": {"notes": ["Aligned by the mean electrostatic potential, HSE06's valence-band top lies 0.69 eV below r²SCAN's, and its conduction-band bottom 0.12 eV above r²SCAN's, whose gap is 5.72 eV with the supercell's settings. Unless it is said below, a deep level stays put while those edges move, so its depth changes by that edge's shift.", "At a charge of +1, it has 3 N at 1.76 Å and 3 B at 1.84 Å. At a charge of 0, with one unpaired electron and 55% of the atoms' spin on three B, it has 3 N at 1.78 Å and 3 B at 1.84 Å. At a charge of −2, with one unpaired electron and 54% of the atoms' spin on one B, it has 3 N at 1.75 to 1.87 Å and 3 B at 1.85 to 1.89 Å, and 2 B atoms have moved 0.6 to 0.7 Å away from it. At a charge of −3, it has 3 N at 1.75 to 1.85 Å and 3 B at 1.85 to 1.89 Å, and 2 B atoms have moved 0.7 Å away from it.", "At a charge of 0 the defect can capture a hole from the valence-band top, which frees 4.81 eV. The atoms then move, by 0.6 amu^½ Å in mass-weighted distance, and give 0.41 eV to phonons, so the emission peaks at 4.41 eV. Of that relaxation, 0.16 eV is the correction for the cell's size, mostly for the ions' polarisation beyond it. The motion and its forces are only those within the cell. By the forces that set off that motion, the phonons' mean energy is 131 meV, and so the Huang–Rhys factor is 3.1. That makes the band 0.55 eV wide at half its height in the cold, and 0.55 eV at 300 K. The two states' parabolas cross 11.9 eV up, which is the classical barrier to capture without light. Any error in HSE06's gap passes into these energies. Stiff modes rule the phonons' mean energy, so the Huang–Rhys factor is a lower bound. This isn't the light of a transition within Cu's own d or f shells, which wasn't calculated. In our tests in GaN, this method's emission peaks were 0.15 to 0.9 eV too low.", "The closed shell at a charge of −1 came out unstable beside a stable open one, from whose structure it wasn't started. So a lower form or spin of it may have been missed, and its energy and levels aren't settled.", "These numbers aren't settled, and are only for information. The charges that came out stable are +1, 0, −2 and −3. With the Fermi level at the valence-band top, the formation energy came out at 21.07 eV at a charge of −1. Counted from the valence-band top, the runs put the level (0/−2) at 5.65 eV.", "With the Fermi level at the valence-band top, the formation energy is 12.10 eV at a charge of +3. By these runs that charge is never stable, and in a larger cell the defect may not keep it.", "The size correction reaches 1.5 eV, so the energy at a charge of +2 and −3 is less sure. Its structure at a charge of −1 isn't described here, and may differ by bonds that are broken or made. Each charge's spin was chosen at a k-point that splits degenerate levels, and in PBEsol unless another came close there, so a higher one may be the true one. Only its likeliest places were calculated, so a lower one may have been missed. Only the nearest neighbours are listed, so longer bonds may be left out. HSE06 often makes so wide a gap too narrow, by a few tenths of an eV or, in the widest, by over 2 eV, so levels may lie further from one edge or both than is given, and one just inside the true gap may be missed. The edges' error also passes into the formation energies of charged states, and of those with a shallow or localised carrier.", "The remaining notes are on the crystal's structure and ground state.", "The crystal lies 78 meV per atom above another structure of this formula, a measured one (COD 9008997) in space group P6_3/mmc, whose strongest bonds, judged by their lengths, form layers."]}, "run_times": {"this_property": ["Our DFT code, r²SCAN single point (4 atoms, 486 k-points): 4 s on 4 vCPUs (AMD EPYC).", "Our DFT code, HSE06 single point with band energies, 2 runs (4 atoms, 320 k-points, bands at 1 k-point): 5 to 6 s each on 16 vCPUs (AMD EPYC).", "Our DFT code, r²SCAN single point with band energies (4 atoms, 1,008 k-points, bands at 4 k-points): 5 s on 4 vCPUs (AMD EPYC).", "Our DFT code, r²SCAN DFPT Γ-point phonons, permittivity and Born charges with their ground state (4 atoms, 486 k-points, further k-points of its own for the field's response): 9 s on 4 vCPUs (AMD EPYC).", "pydefect, finite-size charge corrections, 24 runs: 2 to 3 s each on 4 vCPUs (AMD EPYC), summing to 53 s.", "Its runs, timed or not, include those on the perfect crystal, and any on an element, but not those behind its hull of competing phases."]}}